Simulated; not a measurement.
{"formula": "AgNbO3", "space_group": "R-3", "property": "relaxed structure and formation energy", "method": {"name": "r²SCAN", "program": "dft", "known_error": "On oxides and halides in our tests, it missed measured formation enthalpies by 0.07 eV per atom and volumes by 1% on average. Its competing phases and elements may have used any of our builds. Put on one zero, their energies agreed within 0.13 meV per atom in nine of ten, but about one magnetic run in fifty ended in another state."}, "notes": ["A learned potential took the relaxation's first steps, and DFT finished it. No distortion of lower symmetry was looked for, except any that an order of spins or orbitals brings, so the crystal may be unstable against one.", "The hull is built from a list of measured and predicted phases of these elements, in the same method. Most of those were relaxed by a learned potential and then loosely by DFT, which in a few left the potential's cell as it was.", "In our tests the cohesive energies of 22 transition metals missed by 0.4 eV per atom on average, and a compound carries its elements' errors in proportion.", "The formation energy is relative to fcc Ag, bcc Nb and O₂ molecules.", "r²SCAN puts Cu's and Ag's filled d levels too high, so such a compound's gap is typically 0.8 to 1.5 eV too narrow, and can close."], "structure": {"cell": {"a": 5.358, "c": 16.283}, "sites": [["Ag", "6c", 0, 0, 0.1406], ["Nb", "6c", 0, 0, 0.3496], ["O", "18f", 0.0105, 0.3961, 0.9315]], "relaxed_in": "r²SCAN", "before_relaxation": {"source": "a calculated one from the Open Quantum Materials Database", "space_group": "R-3", "cell": {"a": 5.42, "c": 15.689}, "sites": [["Ag", "6c", 0, 0, 0.1344], ["Nb", "6c", 0, 0, 0.3506], ["O", "18f", 0.0126, 0.3995, 0.9279]]}}, "values": {"formation_energy_eV_per_atom": -2.084, "energy_above_hull_meV_per_atom": 11, "cohesive_energy_eV_per_atom": 5.65, "band_gap_eV": 2.71, "gap_is_direct": false, "least_direct_gap_eV": 2.76, "density_g_per_cm3": 6.12, "volume_Å3_per_atom": 13.5, "magnetic_order": "none", "dimensions_of_bonding": 3, "is_polar": false, "nearest_neighbours_Å": {"Nb–O": 1.9, "Ag–O": 2.4}, "neighbours": {"Ag": "6 O (3 at 2.40 and 3 at 2.58 Å) [AgO₆ octahedron, angles 65 to 100°]", "Nb": "6 O (3 at 1.90 and 3 at 2.12 Å) [NbO₆ octahedron, uneven bonds, angles 77 to 101°]", "O": "2 Nb at 1.90 and 2.12 Å (103° apart) and 2 Ag at 2.40 and 2.58 Å"}, "shortest_distances_of_other_pairs_Å": {"Nb–Nb": 3.14, "Ag–Ag": 3.21, "Ag–Nb": 3.4}, "lowest_mixture_of_other_formulas": [{"formula": "Ag2Nb4O11", "space_group": "R3c", "share_of_atoms": 0.85, "formation_energy_eV_per_atom": -2.416, "structure_is_from": "the Materials Project"}, {"formula": "Ag2O", "space_group": "Pn-3m", "share_of_atoms": 0.15, "formation_energy_eV_per_atom": -0.148, "structure_is_from": "the Materials Project"}], "energy_above_that_mixture_meV_per_atom": -8}, "measured": ["Measured on AgNbO3 (phase not stated): band gap 2.86 eV.", "Measured on AgNbO3 (phase not stated): band gap 2.7 eV.", "Measured on AgNbO3 (Pbcm): band gap 2.8 eV (polycrystal, UV-vis absorption).", "Measured on AgNbO3 (phase not stated): density 6.8 g/cm³ (theoretical (X-ray) density).", "Measured on AgNbO3 (perovskite type): density 6.782 g/cm³ (X-ray cell volume).", "Measured on AgNbO3 (Pbcm): optical gap 2.8 eV (roughly, at an unstated temperature, by optical absorption, on a polycrystal).", "Measured on NbAgO3 (Pbcm): volume 12.15 Å³/atom (292 K, diffraction)."], "notes_on_the_results": {"notes": ["Through its 6 O, Ag shares a face with 1 Nb, edges with 3 Ag, and corners with 9 Nb. Through its 6 O, Nb shares a face with 1 Ag, edges with 3 Nb, and corners with 9 Ag.", "The crystal lies 11 meV per atom above another structure of this formula, one built by analogy in space group C2/m. That structure has a formation energy of −2.095 eV per atom and 14.3 Å³ per atom, and is listed with 20 atoms in its primitive cell. On its own mesh of k-points, that structure's gap is 2.1 eV in r²SCAN.", "Another structure of this formula, a measured one (COD 1100916) in space group Pbcm, lies 5 meV per atom above the crystal, which counts as a tie, and its volume is about 9% smaller.", "No moments survive from a start with parallel spins.", "The band gap is indirect, from a point near k = (0.12, −0.04, 0.51) to a point near k = (0.07, 0.15, 0.04). At their nearest, the two edges' k-points lie 0.24 Å⁻¹ apart. The least direct gap lies at Γ. Here k is in the reciprocal axes of the conventional cell."]}, "run_times": {"relaxation_and_ground_state": ["The learned potential PET-MAD, first guess at the structure, which DFT may not use (10 atoms): 12 s on 4 vCPUs (AMD EPYC).", "r²SCAN single point, 2 runs (10 atoms): 7 s (81 k-points, spin-polarised) and 9 s (320 k-points) on 4 vCPUs (AMD EPYC).", "r²SCAN relaxation (10 atoms, 81 k-points, 5 steps): 7 s on 4 vCPUs (AMD EPYC).", "r²SCAN single point with band energies, 3 runs (10 atoms, 81 k-points): from 7 s (bands at 38 k-points) to 12 s (bands at 90 k-points) on 4 vCPUs (AMD EPYC), summing to 27 s.", "Together these used 4.1 vCPU-minutes."]}}